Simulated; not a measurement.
{"series": "On LaF₃(0001), M(NMe₂)₃ hands one NMe₂ to one La atom, and leaves with one of the surface's halogen atoms", "what_changes": "the central atom M", "about": "These values are gathered from the members' own records, and the series may have further members that aren't given here. A pair of members is compared in the methods that have both. The methods disagree on it if two put it in opposite orders, each by more than any stated margin, and it's otherwise too close to tell if one is within that margin. Signs are counted likewise. A percentage is null where the mean size is within the margin. Agreement between methods doesn't show that they're right.", "quantities": [{"quantity": "the barrier from the lowest earlier minimum on the surface to the saddle, in eV", "methods_and_checks": ["A model of a step in thermal atomic layer etching. Materials and reagents are varied systematically, so this pair needn't be a known or workable etch. A star marks what is bound to the surface. Each gas is the one written molecule, though some would condense or form dimers, as those of Al and Ga do strongly. Plane-wave PAW DFT on slabs in the DFT code, with no zero-point terms. A learned potential proposed the structures, r²SCAN+rVV10 converged them, and any other method is a single point on those. This sort missed our check against the temperatures at which chlorosilanes begin to exchange Cl for F on fluoride powders, which tests only an order. Over 14 cases, the path's highest point over the free reagent in r²SCAN+rVV10 put 16 of 22 like pairs (73%) in the measured order, where the mark was 75% and chance gives 50%. No other reagent or sort of surface was tested. Si(CH₃)₄, which doesn't react, lay above SiCl₄ on 5 of the 5 fluorides that have both values, where the mark was 5 of 6. No single step's measured barrier was found. RPBE has no dispersion term, so can put a state that dispersion binds, as it does a large adsorbed molecule, far too high. The methods' agreement is therefore also counted without it. A search with twice the effort and another seed led DFT to a highest saddle or a product over 0.1 eV lower in 8 of 28 repeated cases (by up to 1.19 eV), and to another sort of outcome in 3. On bare oxides alone, it found a lower one in 4 of 7. "], "members": [{"member": "Al", "note": "F* + Al(NMe₂)₃ → NMe₂* + AlF(NMe₂)₂. NMe₂ is dimethylamide. Al goes to a bridging F of the same La atom. The path rises with no saddle."}, {"member": "B", "note": "F* + B(NMe₂)₃ → NMe₂* + BF(NMe₂)₂. NMe₂ is dimethylamide. B goes to a bridging F of the same La atom. In r²SCAN+rVV10 this path's own products lie 0.3 eV above the saddle. No path was converged up to one of its minima, so a higher saddle may lie there. In r²SCAN+rVV10 another proposed path, which wasn't followed, has a saddle 1.0 eV lower. Its own record lists a doubt.", "r²SCAN+rVV10": 1.73, "HSE06-D3(BJ)": 1.82, "rev-vdW-DF2": 1.72, "RPBE": 2.05, "ωB97M-V": 1.76}, {"member": "Ga", "note": "F* + Ga(NMe₂)₃ → NMe₂* + GaF(NMe₂)₂. NMe₂ is dimethylamide. Ga goes to a bridging F that isn't bonded to that La atom. The Ga–F bond is already made at the path's start, and its forming may have a barrier. In r²SCAN+rVV10 this path's own products lie 1.4 eV above the saddle.", "r²SCAN+rVV10": 1.65, "HSE06-D3(BJ)": 1.7, "rev-vdW-DF2": 1.58, "RPBE": 1.53, "ωB97M-V": 1.75}], "agreement": {"margin": 0.03, "all methods but RPBE": {"on_each_member's_sign": {"agree": 2, "disagree": 0}, "on_each_pair's_order": {"agree": 0, "disagree": 0, "too_close_to_tell": 1}}, "all methods": {"on_each_member's_sign": {"agree": 2, "disagree": 0}, "on_each_pair's_order": {"agree": 0, "disagree": 0, "too_close_to_tell": 1}}, "HSE06-D3(BJ) against r²SCAN+rVV10": {"on_each_member's_sign": {"agree": 2, "disagree": 0}, "on_each_pair's_order": {"agree": 1, "disagree": 0}, "mean_difference": 0.07, "mean_absolute_difference_as_percent_of_the_mean_size": 4.1, "mean_absolute_difference_in_changes_between_members_as_percent_of_their_mean_size": 50.0}, "rev-vdW-DF2 against r²SCAN+rVV10": {"on_each_member's_sign": {"agree": 2, "disagree": 0}, "on_each_pair's_order": {"agree": 1, "disagree": 0}, "mean_difference": -0.04, "mean_absolute_difference_as_percent_of_the_mean_size": 2.4, "mean_absolute_difference_in_changes_between_members_as_percent_of_their_mean_size": 75.0}, "ωB97M-V against r²SCAN+rVV10": {"on_each_member's_sign": {"agree": 2, "disagree": 0}, "on_each_pair's_order": {"agree": 0, "disagree": 0, "too_close_to_tell": 1}, "mean_difference": 0.065, "mean_absolute_difference_as_percent_of_the_mean_size": 3.8, "mean_absolute_difference_in_changes_between_members_as_percent_of_their_mean_size": 87.5}, "RPBE against r²SCAN+rVV10": {"on_each_member's_sign": {"agree": 2, "disagree": 0}, "on_each_pair's_order": {"agree": 1, "disagree": 0}, "mean_difference": 0.1, "mean_absolute_difference_as_percent_of_the_mean_size": 13.0, "mean_absolute_difference_in_changes_between_members_as_percent_of_their_mean_size": 550.0}}}, {"quantity": "the largest rise on the whole way from the reactants to the products, any desorption included, in eV", "methods_and_checks": ["A model of a step in thermal atomic layer etching. Materials and reagents are varied systematically, so this pair needn't be a known or workable etch. A star marks what is bound to the surface. Each gas is the one written molecule, though some would condense or form dimers, as those of Al and Ga do strongly. Plane-wave PAW DFT on slabs in the DFT code, with no zero-point terms. A learned potential proposed the structures, r²SCAN+rVV10 converged them, and any other method is a single point on those. This sort missed our check against the temperatures at which chlorosilanes begin to exchange Cl for F on fluoride powders, which tests only an order. Over 14 cases, the path's highest point over the free reagent in r²SCAN+rVV10 put 16 of 22 like pairs (73%) in the measured order, where the mark was 75% and chance gives 50%. No other reagent or sort of surface was tested. Si(CH₃)₄, which doesn't react, lay above SiCl₄ on 5 of the 5 fluorides that have both values, where the mark was 5 of 6. No single step's measured barrier was found. RPBE has no dispersion term, so can put a state that dispersion binds, as it does a large adsorbed molecule, far too high. The methods' agreement is therefore also counted without it. A search with twice the effort and another seed led DFT to a highest saddle or a product over 0.1 eV lower in 8 of 28 repeated cases (by up to 1.19 eV), and to another sort of outcome in 3. On bare oxides alone, it found a lower one in 4 of 7. "], "members": [{"member": "Al", "note": "F* + Al(NMe₂)₃ → NMe₂* + AlF(NMe₂)₂. NMe₂ is dimethylamide. Al goes to a bridging F of the same La atom. No saddle was found on its path. Its own record lists a doubt. It counts from the gas bound at another site.", "r²SCAN+rVV10": 2.83, "HSE06-D3(BJ)": 2.87, "rev-vdW-DF2": 2.44, "RPBE": 1.39, "ωB97M-V": 2.88}, {"member": "B", "note": "F* + B(NMe₂)₃ → NMe₂* + BF(NMe₂)₂. NMe₂ is dimethylamide. B goes to a bridging F of the same La atom. In r²SCAN+rVV10 this path's own products lie 0.3 eV above the saddle. No path was converged up to one of its minima, so a higher saddle may lie there. In r²SCAN+rVV10 another proposed path, which wasn't followed, has a saddle 1.0 eV lower. Its own record lists a doubt.", "r²SCAN+rVV10": 2.02, "HSE06-D3(BJ)": 2.07, "rev-vdW-DF2": 1.86, "RPBE": 2.67, "ωB97M-V": 2.07}, {"member": "Ga", "note": "F* + Ga(NMe₂)₃ → NMe₂* + GaF(NMe₂)₂. NMe₂ is dimethylamide. Ga goes to a bridging F that isn't bonded to that La atom. The Ga–F bond is already made at the path's start, and its forming may have a barrier. In r²SCAN+rVV10 this path's own products lie 1.4 eV above the saddle.", "r²SCAN+rVV10": 3.01, "HSE06-D3(BJ)": 2.98, "rev-vdW-DF2": 2.61, "RPBE": 1.87, "ωB97M-V": 3.06}], "agreement": {"margin": 0.03, "all methods but RPBE": {"on_each_member's_sign": {"agree": 3, "disagree": 0}, "on_each_pair's_order": {"agree": 3, "disagree": 0}}, "all methods": {"on_each_member's_sign": {"agree": 3, "disagree": 0}, "on_each_pair's_order": {"agree": 1, "disagree": 2}}, "HSE06-D3(BJ) against r²SCAN+rVV10": {"on_each_member's_sign": {"agree": 3, "disagree": 0}, "on_each_pair's_order": {"agree": 3, "disagree": 0}, "mean_difference": 0.02, "mean_absolute_difference_as_percent_of_the_mean_size": 1.5, "mean_absolute_difference_in_changes_between_members_as_percent_of_their_mean_size": 8.1}, "rev-vdW-DF2 against r²SCAN+rVV10": {"on_each_member's_sign": {"agree": 3, "disagree": 0}, "on_each_pair's_order": {"agree": 3, "disagree": 0}, "mean_difference": -0.317, "mean_absolute_difference_as_percent_of_the_mean_size": 12.1, "mean_absolute_difference_in_changes_between_members_as_percent_of_their_mean_size": 24.2}, "ωB97M-V against r²SCAN+rVV10": {"on_each_member's_sign": {"agree": 3, "disagree": 0}, "on_each_pair's_order": {"agree": 3, "disagree": 0}, "mean_difference": 0.05, "mean_absolute_difference_as_percent_of_the_mean_size": 1.9, "mean_absolute_difference_in_changes_between_members_as_percent_of_their_mean_size": 0.0}, "RPBE against r²SCAN+rVV10": {"on_each_member's_sign": {"agree": 3, "disagree": 0}, "on_each_pair's_order": {"agree": 1, "disagree": 2}, "mean_difference": -0.643, "mean_absolute_difference_as_percent_of_the_mean_size": 41.1, "mean_absolute_difference_in_changes_between_members_as_percent_of_their_mean_size": 211.1}}}, {"quantity": "the saddle's energy from the gas, in eV", "methods_and_checks": ["A model of a step in thermal atomic layer etching. Materials and reagents are varied systematically, so this pair needn't be a known or workable etch. A star marks what is bound to the surface. Each gas is the one written molecule, though some would condense or form dimers, as those of Al and Ga do strongly. Plane-wave PAW DFT on slabs in the DFT code, with no zero-point terms. A learned potential proposed the structures, r²SCAN+rVV10 converged them, and any other method is a single point on those. This sort missed our check against the temperatures at which chlorosilanes begin to exchange Cl for F on fluoride powders, which tests only an order. Over 14 cases, the path's highest point over the free reagent in r²SCAN+rVV10 put 16 of 22 like pairs (73%) in the measured order, where the mark was 75% and chance gives 50%. No other reagent or sort of surface was tested. Si(CH₃)₄, which doesn't react, lay above SiCl₄ on 5 of the 5 fluorides that have both values, where the mark was 5 of 6. No single step's measured barrier was found. RPBE has no dispersion term, so can put a state that dispersion binds, as it does a large adsorbed molecule, far too high. The methods' agreement is therefore also counted without it. A search with twice the effort and another seed led DFT to a highest saddle or a product over 0.1 eV lower in 8 of 28 repeated cases (by up to 1.19 eV), and to another sort of outcome in 3. On bare oxides alone, it found a lower one in 4 of 7. "], "members": [{"member": "Al", "note": "F* + Al(NMe₂)₃ → NMe₂* + AlF(NMe₂)₂. NMe₂ is dimethylamide. Al goes to a bridging F of the same La atom. The path rises with no saddle."}, {"member": "B", "note": "F* + B(NMe₂)₃ → NMe₂* + BF(NMe₂)₂. NMe₂ is dimethylamide. B goes to a bridging F of the same La atom. In r²SCAN+rVV10 this path's own products lie 0.3 eV above the saddle. No path was converged up to one of its minima, so a higher saddle may lie there. In r²SCAN+rVV10 another proposed path, which wasn't followed, has a saddle 1.0 eV lower. Its own record lists a doubt.", "r²SCAN+rVV10": 0.89, "HSE06-D3(BJ)": 0.85, "rev-vdW-DF2": 1.08, "RPBE": 2.67, "ωB97M-V": 0.88}, {"member": "Ga", "note": "F* + Ga(NMe₂)₃ → NMe₂* + GaF(NMe₂)₂. NMe₂ is dimethylamide. Ga goes to a bridging F that isn't bonded to that La atom. The Ga–F bond is already made at the path's start, and its forming may have a barrier. In r²SCAN+rVV10 this path's own products lie 1.4 eV above the saddle.", "r²SCAN+rVV10": -0.21, "HSE06-D3(BJ)": -0.2, "rev-vdW-DF2": 0.13, "RPBE": 1.87, "ωB97M-V": -0.15}], "agreement": {"margin": 0.03, "all methods but RPBE": {"on_each_member's_sign": {"agree": 1, "disagree": 1}, "on_each_pair's_order": {"agree": 1, "disagree": 0}}, "all methods": {"on_each_member's_sign": {"agree": 1, "disagree": 1}, "on_each_pair's_order": {"agree": 1, "disagree": 0}}, "HSE06-D3(BJ) against r²SCAN+rVV10": {"on_each_member's_sign": {"agree": 2, "disagree": 0}, "on_each_pair's_order": {"agree": 1, "disagree": 0}, "mean_difference": -0.015, "mean_absolute_difference_as_percent_of_the_mean_size": 4.5, "mean_absolute_difference_in_changes_between_members_as_percent_of_their_mean_size": 4.5}, "rev-vdW-DF2 against r²SCAN+rVV10": {"on_each_member's_sign": {"agree": 1, "disagree": 1}, "on_each_pair's_order": {"agree": 1, "disagree": 0}, "mean_difference": 0.265, "mean_absolute_difference_as_percent_of_the_mean_size": 48.2, "mean_absolute_difference_in_changes_between_members_as_percent_of_their_mean_size": 13.6}, "ωB97M-V against r²SCAN+rVV10": {"on_each_member's_sign": {"agree": 2, "disagree": 0}, "on_each_pair's_order": {"agree": 1, "disagree": 0}, "mean_difference": 0.025, "mean_absolute_difference_as_percent_of_the_mean_size": 6.4, "mean_absolute_difference_in_changes_between_members_as_percent_of_their_mean_size": 6.4}, "RPBE against r²SCAN+rVV10": {"on_each_member's_sign": {"agree": 1, "disagree": 1}, "on_each_pair's_order": {"agree": 1, "disagree": 0}, "mean_difference": 1.93, "mean_absolute_difference_as_percent_of_the_mean_size": 350.9, "mean_absolute_difference_in_changes_between_members_as_percent_of_their_mean_size": 27.3}}}, {"quantity": "the adsorption energy, in eV", "methods_and_checks": ["A model of a step in thermal atomic layer etching. Materials and reagents are varied systematically, so this pair needn't be a known or workable etch. A star marks what is bound to the surface. Each gas is the one written molecule, though some would condense or form dimers, as those of Al and Ga do strongly. Plane-wave PAW DFT on slabs in the DFT code, with no zero-point terms. A learned potential proposed the structures, r²SCAN+rVV10 converged them, and any other method is a single point on those. This sort missed our check against the temperatures at which chlorosilanes begin to exchange Cl for F on fluoride powders, which tests only an order. Over 14 cases, the path's highest point over the free reagent in r²SCAN+rVV10 put 16 of 22 like pairs (73%) in the measured order, where the mark was 75% and chance gives 50%. No other reagent or sort of surface was tested. Si(CH₃)₄, which doesn't react, lay above SiCl₄ on 5 of the 5 fluorides that have both values, where the mark was 5 of 6. No single step's measured barrier was found. RPBE has no dispersion term, so can put a state that dispersion binds, as it does a large adsorbed molecule, far too high. The methods' agreement is therefore also counted without it. A search with twice the effort and another seed led DFT to a highest saddle or a product over 0.1 eV lower in 8 of 28 repeated cases (by up to 1.19 eV), and to another sort of outcome in 3. On bare oxides alone, it found a lower one in 4 of 7. "], "members": [{"member": "Al", "note": "F* + Al(NMe₂)₃ → NMe₂* + AlF(NMe₂)₂. NMe₂ is dimethylamide. The gas is bound as an adduct, by its Al to the surface's F. Its own record lists a doubt.", "r²SCAN+rVV10": -2.19, "HSE06-D3(BJ)": -2.28, "rev-vdW-DF2": -1.79, "RPBE": 0.03, "ωB97M-V": -2.22}, {"member": "B", "note": "F* + B(NMe₂)₃ → NMe₂* + BF(NMe₂)₂. NMe₂ is dimethylamide. Its own record lists a doubt.", "r²SCAN+rVV10": -0.84, "HSE06-D3(BJ)": -0.97, "rev-vdW-DF2": -0.64, "RPBE": 0.61, "ωB97M-V": -0.87}, {"member": "Ga", "note": "F* + Ga(NMe₂)₃ → NMe₂* + GaF(NMe₂)₂. NMe₂ is dimethylamide. The gas is bound as an adduct, by its Ga to the surface's F.", "r²SCAN+rVV10": -1.86, "HSE06-D3(BJ)": -1.9, "rev-vdW-DF2": -1.45, "RPBE": 0.34, "ωB97M-V": -1.9}], "agreement": {"margin": 0.03, "all methods but RPBE": {"on_each_member's_sign": {"agree": 3, "disagree": 0}, "on_each_pair's_order": {"agree": 3, "disagree": 0}}, "all methods": {"on_each_member's_sign": {"agree": 0, "disagree": 2, "too_close_to_tell": 1}, "on_each_pair's_order": {"agree": 3, "disagree": 0}}, "HSE06-D3(BJ) against r²SCAN+rVV10": {"on_each_member's_sign": {"agree": 3, "disagree": 0}, "on_each_pair's_order": {"agree": 3, "disagree": 0}, "mean_difference": -0.0867, "mean_absolute_difference_as_percent_of_the_mean_size": 5.3, "mean_absolute_difference_in_changes_between_members_as_percent_of_their_mean_size": 6.7}, "rev-vdW-DF2 against r²SCAN+rVV10": {"on_each_member's_sign": {"agree": 3, "disagree": 0}, "on_each_pair's_order": {"agree": 3, "disagree": 0}, "mean_difference": 0.337, "mean_absolute_difference_as_percent_of_the_mean_size": 20.7, "mean_absolute_difference_in_changes_between_members_as_percent_of_their_mean_size": 15.6}, "ωB97M-V against r²SCAN+rVV10": {"on_each_member's_sign": {"agree": 3, "disagree": 0}, "on_each_pair's_order": {"agree": 3, "disagree": 0}, "mean_difference": -0.0333, "mean_absolute_difference_as_percent_of_the_mean_size": 2.0, "mean_absolute_difference_in_changes_between_members_as_percent_of_their_mean_size": 0.7}, "RPBE against r²SCAN+rVV10": {"on_each_member's_sign": {"agree": 0, "disagree": 2, "too_close_to_tell": 1}, "on_each_pair's_order": {"agree": 3, "disagree": 0}, "mean_difference": 1.96, "mean_absolute_difference_as_percent_of_the_mean_size": 120.0, "mean_absolute_difference_in_changes_between_members_as_percent_of_their_mean_size": 57.0}}}, {"quantity": "the reaction energy, in eV", "methods_and_checks": ["A model of a step in thermal atomic layer etching. Materials and reagents are varied systematically, so this pair needn't be a known or workable etch. A star marks what is bound to the surface. Each gas is the one written molecule, though some would condense or form dimers, as those of Al and Ga do strongly. Plane-wave PAW DFT on slabs in the DFT code, with no zero-point terms. A learned potential proposed the structures, r²SCAN+rVV10 converged them, and any other method is a single point on those. This sort missed our check against the temperatures at which chlorosilanes begin to exchange Cl for F on fluoride powders, which tests only an order. Over 14 cases, the path's highest point over the free reagent in r²SCAN+rVV10 put 16 of 22 like pairs (73%) in the measured order, where the mark was 75% and chance gives 50%. No other reagent or sort of surface was tested. Si(CH₃)₄, which doesn't react, lay above SiCl₄ on 5 of the 5 fluorides that have both values, where the mark was 5 of 6. No single step's measured barrier was found. RPBE has no dispersion term, so can put a state that dispersion binds, as it does a large adsorbed molecule, far too high. The methods' agreement is therefore also counted without it. A search with twice the effort and another seed led DFT to a highest saddle or a product over 0.1 eV lower in 8 of 28 repeated cases (by up to 1.19 eV), and to another sort of outcome in 3. On bare oxides alone, it found a lower one in 4 of 7. "], "members": [{"member": "Al", "note": "F* + Al(NMe₂)₃ → NMe₂* + AlF(NMe₂)₂. NMe₂ is dimethylamide. Its own record lists a doubt.", "r²SCAN+rVV10": 0.64, "HSE06-D3(BJ)": 0.59, "rev-vdW-DF2": 0.65, "RPBE": 1.09, "ωB97M-V": 0.65}, {"member": "B", "note": "F* + B(NMe₂)₃ → NMe₂* + BF(NMe₂)₂. NMe₂ is dimethylamide. The surface after is in the lowest form that was found with the ligand on that atom, and not the path's own. Its own record lists a doubt.", "r²SCAN+rVV10": 1.1, "rev-vdW-DF2": 1.12, "RPBE": 1.35, "HSE06-D3(BJ)": 1.01, "ωB97M-V": 1.08}, {"member": "Ga", "note": "F* + Ga(NMe₂)₃ → NMe₂* + GaF(NMe₂)₂. NMe₂ is dimethylamide. The surface after is in the lowest form that was found with the ligand on that atom, and not the path's own.", "r²SCAN+rVV10": 1.08, "rev-vdW-DF2": 1.05, "RPBE": 1.33, "HSE06-D3(BJ)": 0.99, "ωB97M-V": 1.05}], "agreement": {"margin": 0.03, "all methods but RPBE": {"on_each_member's_sign": {"agree": 3, "disagree": 0}, "on_each_pair's_order": {"agree": 2, "disagree": 0, "too_close_to_tell": 1}}, "all methods": {"on_each_member's_sign": {"agree": 3, "disagree": 0}, "on_each_pair's_order": {"agree": 2, "disagree": 0, "too_close_to_tell": 1}}, "HSE06-D3(BJ) against r²SCAN+rVV10": {"on_each_member's_sign": {"agree": 3, "disagree": 0}, "on_each_pair's_order": {"agree": 2, "disagree": 0, "too_close_to_tell": 1}, "mean_difference": -0.0767, "mean_absolute_difference_as_percent_of_the_mean_size": 8.2, "mean_absolute_difference_in_changes_between_members_as_percent_of_their_mean_size": 8.7}, "rev-vdW-DF2 against r²SCAN+rVV10": {"on_each_member's_sign": {"agree": 3, "disagree": 0}, "on_each_pair's_order": {"agree": 2, "disagree": 0, "too_close_to_tell": 1}, "mean_difference": 0.0, "mean_absolute_difference_as_percent_of_the_mean_size": 2.1, "mean_absolute_difference_in_changes_between_members_as_percent_of_their_mean_size": 10.9}, "ωB97M-V against r²SCAN+rVV10": {"on_each_member's_sign": {"agree": 3, "disagree": 0}, "on_each_pair's_order": {"agree": 2, "disagree": 0, "too_close_to_tell": 1}, "mean_difference": -0.0133, "mean_absolute_difference_as_percent_of_the_mean_size": 2.1, "mean_absolute_difference_in_changes_between_members_as_percent_of_their_mean_size": 8.7}, "RPBE against r²SCAN+rVV10": {"on_each_member's_sign": {"agree": 3, "disagree": 0}, "on_each_pair's_order": {"agree": 2, "disagree": 0, "too_close_to_tell": 1}, "mean_difference": 0.317, "mean_absolute_difference_as_percent_of_the_mean_size": 33.7, "mean_absolute_difference_in_changes_between_members_as_percent_of_their_mean_size": 43.5}}}]}